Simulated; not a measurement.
{"formula": "Y2O3", "space_group": "P-3m1", "property": "point defect", "of": {"defect": "interstitial Li"}, "method": {"name": "HSE06 supercell at one k-point, with the atoms held where r²SCAN left them after a search in PBEsol, and corrected for its size", "program": "VASP 6.6.1, with our DFT code for the band gap and the permittivities, and pydefect 0.10.1 for the correction", "known_error": "This sort of defect wasn't checked systematically, but donors' levels deeper than 0.1 eV were 0.3 eV from measured ones on average, and anion vacancies' 0.5 eV."}, "notes": ["Charges from +1 to −1 were calculated, in a supercell of 70 atoms whose images lie 9.7 Å apart. There, at one mean-value k-point, away from Γ, VASP relaxed nine defect structures with PBEsol, and then, with r²SCAN, the best at each charge that the defect held. A relaxation stops, often at its first step in the second functional, once it is predicted to gain under 4 meV more in the first or 8 meV in the second, and that gain is counted. One that runs out of steps may have up to 50 meV left. The size correction (after Kumagai and Oba) uses a static permittivity of 18.7 to 19.1 by axis.", "Only its likeliest places were calculated, so a lower one may have been missed. Only the nearest neighbours are listed, so longer bonds may be left out.", "The remaining notes are on the crystal's structure and ground state.", "The gap in r²SCAN is typically 20 to 30% too narrow, by our tests."], "caution": "Some of these results are doubtful; see the notes after them.", "values": {"host_band_gap_eV": 5.75, "stable_charges": [1], "further_charges_may_be_stable": true, "transition_levels": []}, "structure": {"cell": {"a": 3.656, "c": 5.847}, "sites": [["Y", "2d", "1/3", "2/3", 0.2492], ["O", "1a", 0, 0, 0], ["O", "2d", "1/3", "2/3", 0.6467]], "relaxed_in": "r²SCAN", "starting_structure": "a calculated one from the Open Quantum Materials Database"}, "ground_state": {"method": "r²SCAN", "program": "our DFT code", "energy_above_hull_meV_per_atom": 55, "magnetic_order": "none"}, "notes_on_the_results": {"notes": ["VASP then ran HSE06 on two of the defect's structures and on the perfect cell, with the atoms held. Those are the states that were stable in r²SCAN or might become so, and the hybrid hasn't tested any other charge. The valence-band top is the perfect cell's highest level, moved by r²SCAN's step from its k-point to the true top, and the gap of 5.7 eV is HSE06's by our DFT code.", "The study in r²SCAN has these doubts. A charge more negative than 0 would be unusual for this defect, and isn't counted. Whether a charge more negative than +1 is stable isn't known, since that turns on an energy that this method can't give. The hybrid ran only on its structures, so a level beside a charge of −1 isn't settled here either.", "As the Fermi level rises through the gap, the defect's charge seems to go from +1 to −1. (+1/−1) isn't settled: at a charge of 0, the search for a trapped electron found only one that has at most a quarter of its orbital on any one atom, and whose depth this method can't give. Whatever that state's energy, the charges +1 and −1 cross 5.31 eV above the valence-band top and 0.43 eV below the conduction-band bottom, so the donor level is at least that deep. The charge of −1 may not be stable at all, since the state at a charge of 0 may lie lower.", "Counting from the valence-band top, the study from r²SCAN's energies, in the same gap, has (+1/−1) unsettled at 5.30 eV. Not all of that study's levels are settled.", "At a charge of +1, it has 6 O at 2.18 to 2.21 Å. At a charge of −1, it has 6 O at 2.07 to 2.34 Å.", "At a charge of −1 the defect has more electrons than its kind usually holds. The extra electrons may be trapped on the host's atoms beside it, and no run shows whether they would be lower if trapped far away.", "HSE06 often makes so wide a gap too narrow, by a few tenths of an eV or, in the widest, by over 2 eV, so levels may lie further from one edge or both than is given, and one just inside the true gap may be missed.", "The remaining notes are on the crystal's structure and ground state.", "The crystal lies 55 meV per atom above another structure of this formula, a measured one (COD 1513300) in space group Ia-3."]}, "run_times": {"this_property": ["Our DFT code, r²SCAN single point (5 atoms, 196 k-points): 2 s on 4 vCPUs (AMD EPYC 9R45).", "Our DFT code, HSE06 single point with band energies (5 atoms, 100 k-points, bands at 2 k-points): 12 s on 16 vCPUs (AMD EPYC).", "Our DFT code, r²SCAN single point with band energies (5 atoms, 320 k-points, bands at 4 k-points): 6 s on 4 vCPUs (AMD EPYC).", "Our DFT code, r²SCAN DFPT Γ-point phonons, permittivity and Born charges with their ground state (5 atoms, 196 k-points, further k-points of its own for the field's response): 24 s on 4 vCPUs (Intel Xeon Platinum 8175M).", "pydefect, finite-size charge corrections, 17 runs: 2 to 4 s each on 4 vCPUs, summing to 45 s.", "Its runs, timed or not, include those on the perfect crystal, and the semilocal search for the defect's structures."]}}